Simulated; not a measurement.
{"formula": "Mn2B", "space_group": "I4/mcm", "property": "relaxed structure and ground state", "method": {"name": "optB88-vdW", "program": "VASP 6.6.1", "in_general": "The crystal is relaxed with density functional theory in VASP, a plane-wave PAW code, using optB88-vdW, a nonlocal van der Waals functional, with spin. DFT starts from a learned potential's guess (PET-MAD or PET-OMat) where that lies near the starting structure, and from the starting structure too where the guess goes far. A few collinear magnetic orders are tried wherever a moment survives, and the relaxation keeps the starting symmetry unless such an order lowers it. All this is at 0 K, for perfectly ordered crystals, without zero-point energy, spin–orbit coupling or a Hubbard U. VASP gives the energies, forces and stresses, and our own optimiser moves the atoms and the cell, with the stress corrected for the finite cutoff.", "caveats": ["This functional's exchange is a GGA's, which makes a magnetic insulator's gap far too narrow, or closes it. In our test rev-vdW-DF2 gave NiCl₂ 1.0 eV, where HSE06 gave 4.2."]}, "notes": ["This functional's exchange is a GGA's, which makes a magnetic insulator's gap far too narrow, or closes it. In our test rev-vdW-DF2 gave NiCl₂ 1.0 eV, where HSE06 gave 4.2."], "values": {"volume_Å3_per_atom": 8.85, "density_g_per_cm3": 7.55, "formation_energy_eV_per_atom": -0.387, "band_gap_eV": 0.0, "magnetic_order": "antiferromagnetic", "net_spin_moment_μB_per_formula_unit": 0.0, "largest_atomic_spin_moment_μB": 1.13}, "structure": {"cell": {"a": 5.062, "c": 4.143}, "sites": [["Mn", "8h", 0.1595, 0.6595, 0], ["B", "4a", 0, 0, 0.25]], "relaxed_in": "optB88-vdW", "starting_structure": "a measured one from the Crystallography Open Database", "before_relaxation": {"space_group": "I4/mcm", "cell": {"a": 5.148, "c": 4.208}, "sites": [["Mn", "8h", 0.163, 0.663, 0], ["B", "4a", 0, 0, 0.25]]}}, "measured": ["Measured at an unlisted temperature: a = 5.148 Å and c = 4.208 Å (Acta Chemica Scandinavica, 1950; COD 1511237). The relaxed volume is 4.8% smaller. In the measured cell, the relaxed fractional coordinates put every atom within 0.03 Å of its measured place."], "notes_on_the_results": {"notes": ["Relaxed Mn₂B: space group I4/mcm, 6 atoms in the primitive cell, 8.85 Å³ per atom, 7.55 g/cm³", "Neighbours: Mn has 4 B at 2.17 Å and 11 Mn at 2.28 to 2.69 Å. B has 2 B at 2.07 Å and 8 Mn at 2.17 Å.", "Formation energy: −0.387 eV per atom, from antiferromagnetic γ-Mn (space group I4/mmm, not its usual form) and α-rhombohedral B (space group R-3m).", "Magnetism: antiferromagnetic, with no net moment. Spins are opposed in all of the Mn–Mn pairs at 2.28 Å and in all at 2.44 Å. The spins form alternating (110) layers, 1.3 to 2.3 Å apart. The moments within atomic spheres, whose radii are about 0.4 of each atom's shortest bond and so grow with it, are Mn ±1.13 and 0.00 μB.", "This is the lowest state found from 16 collinear starts. On the structure relaxed from parallel spins, rougher runs with fewer k-points give the states these energies in meV per magnetic atom, by the share of Mn–Mn pairs that are opposed: this order (all at 2.27 Å and all at 2.43 Å), −14.6; all at 2.27 Å, all at 2.43 Å and half at 2.61 Å, −12.5; none at 2.27 Å, none at 2.43 Å and all at 2.61 Å (0.3 μB on Mn), −1.4; no moments, 0. With each relaxed and with the full k-points, this state lies 18.7 meV per magnetic atom below the state without moments. The atoms that count as magnetic here are half of the Mn.", "This order strains the crystal by up to 0.2%, which is averaged out in the structure above.", "Band gap (optB88-vdW): none, so it is a metal. The density of states at the Fermi level, averaged over about 0.1 eV, is 0.60 per eV per atom."]}, "run_times": {"this_calculation": ["VASP, optB88-vdW single point, 21 runs: from 36 s (6 atoms, 8×8×8 k-mesh, light settings) to 10 min (12 atoms, 180 k-points, spin-polarised, light settings) on 16 vCPUs, summing to 62 min.", "The learned potential PET-OMat, finite-difference Hessian to precondition DFT's relaxation, 8 runs (6 atoms): 6 to 10 s each on 4 vCPUs (AMD EPYC), summing to 60 s.", "VASP, optB88-vdW relaxation, 8 runs (6 atoms): from 4.0 min (360 k-points, spin-polarised, 3 steps) to 7.5 min (7×7×7 k-mesh, spin-polarised, 8 steps) on 16 vCPUs, summing to 46 min.", "VASP, optB88-vdW single point with band energies (6 atoms, 864 k-points, bands at 367 k-points, spin-polarised): 4.5 min on 16 vCPUs (AMD EPYC).", "Together these used 30 vCPU-hours."]}}